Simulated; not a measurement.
{"formula": "C14H10N8S2", "space_group": "P-1", "property": "band gap", "method": {"name": "HSE06, without phonons or spin–orbit coupling, but for the values that name the coupling", "program": "dft", "known_error": ""}, "notes": ["Coordinates of k are in the reciprocal axes of the conventional cell."], "values": {"band_gap_eV": 3.88, "gap_type": "indirect", "valence_top_at": "zone-boundary point k = (0.5, 0.5, 0)", "conduction_bottom_at": "zone-boundary point k = (0, 0.5, 0.5)", "least_direct_gap_eV": 3.91, "least_direct_gap_at": "zone-boundary point k = (0.5, 0.5, 0)", "band_gap_with_spin_orbit_eV": 3.88}, "structure": {"cell": {"a": 7.149, "b": 9.24, "c": 11.613, "alpha": 81.54, "beta": 89.99, "gamma": 73.3}, "sites": [["C", "2i", 0.0009, 0.4025, 0.3761], ["C", "2i", 0.0317, 0.4443, 0.6689], ["C", "2i", 0.119, 0.6231, 0.3323], ["C", "2i", 0.1701, 0.6306, 0.0234], ["C", "2i", 0.1864, 0.319, 0.4219], ["C", "2i", 0.1909, 0.0459, 0.4169], ["C", "2i", 0.2137, 0.7685, 0.9983], ["C", "2i", 0.2403, 0.5159, 0.9556], ["C", "2i", 0.3029, 0.5381, 0.3801], ["C", "2i", 0.3263, 0.7898, 0.9033], ["C", "2i", 0.3383, 0.3844, 0.4257], ["C", "2i", 0.353, 0.5394, 0.861], ["C", "2i", 0.3945, 0.6778, 0.8331], ["C", "2i", 0.464, 0.0357, 0.1577], ["H", "2i", 0.115, 0.6517, 0.623], ["H", "2i", 0.0826, 0.6125, 0.0973], ["H", "2i", 0.0927, 0.7425, 0.2958], ["H", "2i", 0.1747, 0.3762, 0.7051], ["H", "2i", 0.162, 0.8577, 0.0513], ["H", "2i", 0.2086, 0.4075, 0.9756], ["H", "2i", 0.4094, 0.4489, 0.8094], ["H", "2i", 0.4192, 0.5917, 0.381], ["H", "2i", 0.476, 0.6994, 0.7573], ["H", "2i", 0.4808, 0.3147, 0.462], ["N", "2i", 0.2217, 0.1612, 0.4668], ["N", "2i", 0.236, 0.0654, 0.8889], ["N", "2i", 0.2464, 0.9186, 0.4932], ["N", "2i", 0.3012, 0.102, 0.5748], ["N", "2i", 0.3126, 0.9582, 0.5895], ["N", "2i", 0.3199, 0.1711, 0.8617], ["N", "2i", 0.37, 0.9317, 0.8771], ["N", "2i", 0.4935, 0.8865, 0.1675], ["S", "2i", 0.092, 0.0561, 0.2773], ["S", "2i", 0.2474, 0.1765, 0.1765]], "relaxed_in": "r²SCAN+rVV10", "starting_structure": "a measured one from the Crystallography Open Database"}, "ground_state": {"method": "r²SCAN+rVV10", "program": "dft", "energy_above_hull_meV_per_atom": 326, "band_gap_eV": 3.03, "magnetic_order": "none"}, "notes_on_the_results": {"notes": ["Spin–orbit coupling doesn't change the gap in r²SCAN on this structure, and so is taken not to change HSE06's."]}, "run_times": {"this_property": ["HSE06 single point with band energies (68 atoms, 8 k-points, bands at 4 k-points): 42 s on 32 vCPUs (Intel Xeon).", "r²SCAN single point, 2 runs (68 atoms): 34 s (18 k-points) and 44 s (64 k-points) on 16 vCPUs (Intel Xeon).", "r²SCAN single point with band energies, 3 runs (68 atoms, 18 k-points): from 16 s (bands at 15 k-points) to 28 s (bands at 52 k-points) on 16 vCPUs (Intel Xeon), summing to 69 s.", "r²SCAN+SOC single point with band energies (68 atoms, 18 k-points, with a search for the band edges over many further k-points): 62 s on 16 vCPUs (Intel Xeon).", "Together these used 78 vCPU-minutes.", "Of these, the runs added for a study of the band edges with spin–orbit coupling (methods run: r²SCAN, r²SCAN+SOC) used 56 vCPU-minutes.", "A calculation may also rest on runs that weren't added for it."]}}